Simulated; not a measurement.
{"material": "amorphous Al₅₂Si₃₄Mg₁₄ oxide", "family": "silicate glasses and oxynitrides", "design": {"base": "Al", "second": "Si", "second_percent": 34, "third": "Mg", "third_percent": 14, "fourth": null, "fourth_percent": 0, "nitrogen": 0}, "nominal_atomic_percent": {"Al": 20.0, "Mg": 5.38, "O": 61.54, "Si": 13.08}, "method": "One cell of this glass, which learned potentials quenched from the melt and DFT then relaxed. One cell's values scatter about the glass's. Springs kept the hot anions from pairing. So fast a quench leaves more disorder than a real glass has, and the composition may really crystallise or unmix. VASP then calculated the cells in r²SCAN+rVV10 at one k-point, without spin. A cell counts as relaxed if no force is over 0.15 eV/Å. A learned potential proposes how the ions follow a strain or a field, and directions in which it slides are pinned. That can leave one cell's modulus a fifth too high. The moduli are Voigt's averages, an upper bound. Neighbours are counted within 1.32 times the cation's usual distance to its three nearest anions, and their means are over the cations. The mean bond length averages each kind of bond's median. The formation energy is from the elements' crystals and molecules, whose runs had their own cutoff and k-meshes, with no correction. The electrons' responses are plain r²SCAN's. The spectrum is of independent electrons on a finer mesh, with the empty bands raised by HSE06's shift. Tauc's line is fitted where α is 30,000 to 200,000 per cm, and no gap is given where it ends well below the cells' lowest transitions. The index is at 633 nm, from ε∞ in a finite field, with that spectrum's dispersion.", "check_against_measurements": {"summary": "Against measurements on dense films and bulk glasses of oxides and oxynitrides, this method's mean error, and its root-mean-square error in a change, were: density 1% low and 5% (45 cases); Young's modulus 18% low and 21% (29 cases); index 1% high and 3% (34 cases); dielectric constant κ 3% low and 37% (76 cases); Tauc gap 13% low and 23% (31 cases, and 1 with no value). Over amorphous materials of all sorts, they were 1% high and 2% for 50 bond lengths, and 1% high and 13% for 53 coordination numbers. No formation energy or thermal conductivity was compared.", "properties": {"density": {"bar": "met", "least_change_taken_as_resolved": "12%"}, "Young's modulus": {"bar": "missed, with an error in a change of 21% (23% among films), against a bar of 11% and 64% for predicting no change", "least_change_taken_as_resolved": "26%"}, "refractive index": {"bar": "missed, with an error in a change of 4.1% among films, against a bar of 3.5% and 19% for predicting no change", "least_change_taken_as_resolved": "7%"}, "dielectric constant κ": {"bar": "missed, with an error in a change of 37% (45% among films), against a bar of 15% and 90% for predicting no change", "least_change_taken_as_resolved": "45%"}, "Tauc gap": {"bar": "missed, with an error in a change of 23%, against a bar of 9% and 39% for predicting no change", "least_change_taken_as_resolved": "26%"}, "mean bond length": {"bar": "missed, with an error in a change of 2.7% among films, against a bar of 2% and 22% for predicting no change", "least_change_taken_as_resolved": "4%"}, "mean coordination number": {"bar": "missed, with an error in a change of 13% (15% among films), against a bar of 10% and 69% for predicting no change", "least_change_taken_as_resolved": "17%"}}}, "atoms_in_the_cell": {"Al": 20, "Mg": 5, "O": 61, "Si": 13}, "density_g_per_cm3": 2.826, "youngs_modulus_gpa": 92.445, "mean_coordination": 4.289, "mean_bond_length_angstrom": 1.781, "formation_energy_ev_per_atom": -3.088, "static_dielectric_constant": 7.475, "refractive_index": 1.605, "tauc_gap_ev": 5.884, "bulk_modulus_gpa": 70.459, "shear_modulus_gpa": 36.074, "electronic_dielectric_constant": 2.541, "hse06_gap_between_levels_at_gamma_ev": 5.195, "failures": [], "structure_from_the_learned_potential": {"cubic_cell_side_angstrom": 10.572, "positions_angstrom": {"Al": [[7.15, 3.911, 1.573], [10.123, 4.279, 5.903], [7.188, 0.087, 4.198], [4.316, 4.61, 0.657], [9.384, 5.375, 3.296], [0.648, 5.687, 9.472], [10.502, 0.995, 6.383], [1.576, 5.454, 4.039], [7.952, 5.519, 9.731], [4.266, 9.017, 6.431], [3.585, 7.118, 8.627], [7.629, 8.74, 0.401], [9.855, 3.195, 0.047], [4.744, 0.868, 4.785], [2.681, 7.465, 0.689], [1.0, 3.014, 8.081], [6.791, 6.53, 1.741], [3.042, 0.917, 7.552], [5.144, 9.485, 2.033], [0.7, 0.408, 9.512]], "Mg": [[6.361, 0.566, 9.885], [1.626, 4.762, 1.594], [6.586, 7.491, 5.13], [1.749, 6.583, 6.703], [10.007, 2.126, 3.476]], "O": [[10.421, 8.92, 4.346], [10.275, 9.832, 10.396], [0.518, 0.848, 4.708], [9.531, 6.194, 9.119], [6.379, 5.335, 5.673], [8.32, 0.968, 3.213], [6.444, 8.364, 1.704], [5.356, 7.158, 8.7], [6.09, 6.395, 3.432], [6.887, 9.197, 9.404], [7.75, 9.026, 4.314], [5.964, 5.116, 0.92], [0.901, 4.687, 8.122], [3.709, 1.998, 4.102], [8.309, 3.977, 10.509], [3.737, 8.392, 2.269], [0.419, 5.77, 2.767], [1.023, 5.159, 5.597], [2.194, 0.247, 10.366], [8.817, 6.825, 4.134], [9.6, 3.868, 4.233], [4.568, 8.368, 4.801], [0.544, 10.428, 2.33], [3.937, 3.304, 1.747], [0.095, 7.506, 7.182], [2.499, 6.899, 4.267], [2.01, 3.865, 3.311], [4.134, 0.191, 8.717], [3.2, 5.864, 1.224], [5.553, 10.523, 3.437], [7.674, 6.97, 0.155], [1.199, 0.519, 7.682], [1.186, 8.096, 1.29], [3.052, 8.138, 7.274], [3.583, 8.522, 10.124], [4.027, 4.057, 9.63], [5.964, 8.825, 6.819], [6.908, 2.192, 1.171], [7.005, 5.024, 8.364], [2.377, 9.552, 4.133], [7.608, 3.114, 6.496], [3.826, 0.181, 6.142], [7.914, 7.536, 7.583], [3.382, 5.556, 7.591], [9.253, 8.604, 2.005], [2.781, 2.706, 7.758], [4.293, 4.559, 4.174], [8.172, 5.323, 2.082], [0.467, 4.463, 0.178], [5.146, 3.596, 7.192], [7.833, 10.512, 0.731], [0.044, 2.715, 6.634], [9.039, 5.409, 6.626], [2.058, 6.719, 9.647], [0.132, 2.118, 9.425], [9.562, 2.11, 1.442], [6.936, 1.277, 8.256], [6.597, 3.736, 3.333], [4.82, 10.52, 0.627], [6.417, 1.0, 5.521], [8.795, 0.694, 6.357]], "Si": [[0.886, 10.064, 3.88], [7.443, 1.514, 6.805], [9.085, 8.318, 3.676], [5.879, 4.923, 4.12], [3.854, 4.078, 8.049], [8.129, 1.256, 1.599], [3.278, 8.199, 3.833], [0.092, 9.23, 1.273], [3.573, 3.366, 3.308], [3.63, 10.151, 10.13], [6.625, 4.324, 7.002], [9.345, 6.72, 7.515], [6.52, 8.149, 8.208]]}}, "structure_relaxed_by_dft": {"cubic_cell_side_angstrom": 10.557, "positions_angstrom": {"Al": [[7.141, 3.903, 1.563], [10.106, 4.265, 5.897], [7.188, 0.092, 4.218], [4.311, 4.604, 0.644], [9.369, 5.364, 3.289], [0.649, 5.673, 9.462], [10.482, 0.985, 6.375], [1.57, 5.44, 4.038], [7.947, 5.513, 9.716], [4.261, 9.007, 6.426], [3.569, 7.111, 8.615], [7.626, 8.728, 0.401], [9.837, 3.184, 0.042], [4.735, 0.861, 4.773], [2.679, 7.459, 0.691], [1.0, 2.996, 8.068], [6.785, 6.524, 1.732], [3.039, 0.912, 7.535], [5.145, 9.474, 2.035], [0.696, 0.402, 9.505]], "Mg": [[6.365, 0.568, 9.887], [1.626, 4.757, 1.589], [6.539, 7.498, 5.108], [1.758, 6.596, 6.664], [10.006, 2.127, 3.468]], "O": [[10.407, 8.909, 4.343], [10.26, 9.799, 10.375], [0.523, 0.853, 4.704], [9.525, 6.178, 9.1], [6.371, 5.337, 5.662], [8.316, 0.966, 3.223], [6.437, 8.35, 1.699], [5.337, 7.156, 8.695], [6.078, 6.392, 3.418], [6.879, 9.189, 9.395], [7.734, 9.011, 4.318], [5.956, 5.111, 0.91], [0.903, 4.666, 8.123], [3.695, 1.988, 4.095], [8.291, 3.964, 10.487], [3.737, 8.377, 2.26], [0.419, 5.762, 2.765], [1.022, 5.146, 5.597], [2.192, 0.27, 10.36], [8.804, 6.803, 4.138], [9.586, 3.861, 4.225], [4.564, 8.352, 4.796], [0.54, 10.421, 2.323], [3.934, 3.302, 1.739], [0.102, 7.502, 7.157], [2.49, 6.887, 4.268], [2.005, 3.857, 3.303], [4.132, 0.189, 8.697], [3.203, 5.858, 1.223], [5.558, 10.507, 3.437], [7.673, 6.964, 0.148], [1.194, 0.521, 7.673], [1.188, 8.081, 1.307], [3.045, 8.127, 7.256], [3.569, 8.517, 10.106], [4.015, 4.038, 9.607], [5.958, 8.813, 6.809], [6.891, 2.183, 1.175], [6.984, 5.028, 8.357], [2.379, 9.54, 4.12], [7.602, 3.115, 6.483], [3.817, 0.177, 6.128], [7.91, 7.528, 7.584], [3.37, 5.553, 7.568], [9.234, 8.589, 2.011], [2.777, 2.698, 7.731], [4.289, 4.549, 4.172], [8.159, 5.315, 2.074], [0.456, 4.455, 0.187], [5.138, 3.593, 7.167], [7.832, 10.492, 0.742], [0.034, 2.703, 6.627], [9.025, 5.395, 6.62], [2.057, 6.705, 9.636], [0.129, 2.11, 9.416], [9.545, 2.116, 1.445], [6.939, 1.288, 8.26], [6.592, 3.726, 3.325], [4.817, 10.509, 0.631], [6.393, 1.003, 5.529], [8.772, 0.689, 6.326]], "Si": [[0.885, 10.054, 3.874], [7.426, 1.516, 6.798], [9.066, 8.299, 3.682], [5.875, 4.92, 4.111], [3.84, 4.071, 8.023], [8.118, 1.253, 1.61], [3.275, 8.183, 3.822], [0.088, 9.208, 1.276], [3.567, 3.357, 3.302], [3.627, 10.146, 10.118], [6.618, 4.327, 6.989], [9.337, 6.712, 7.499], [6.513, 8.138, 8.2]]}}, "run_times": ["melt and quench on the learned potential PET-MAD-S 1.6 (with VASP's single points, to correct its pressure), 6 runs (99 to 101 atoms): 5,189 to 6,535 s each on 4 vCPUs (AMD EPYC).", "r²SCAN+rVV10 relaxation in VASP, 6 runs (99 to 101 atoms): 257 to 438 s each on 16 vCPUs (AMD EPYC).", "r²SCAN response to a field in VASP, 4 runs (99 to 101 atoms): 826 to 1,181 s each on 16 vCPUs (AMD EPYC).", "r²SCAN+rVV10 force constants in VASP, 4 runs (99 to 101 atoms): 347 to 643 s each on 16 vCPUs (AMD EPYC, Intel Xeon).", "r²SCAN+rVV10 elastic constants in VASP, 6 runs (99 to 101 atoms): 704 to 1,426 s each on 16 vCPUs (AMD EPYC, Intel Xeon).", "HSE06 levels in VASP, 4 runs (99 to 101 atoms): 85 to 158 s each on 16 vCPUs (AMD EPYC, Intel Xeon).", "r²SCAN optical spectrum in VASP, 4 runs (99 to 101 atoms): 387 to 608 s each on 16 vCPUs (AMD EPYC, Intel Xeon)."]}